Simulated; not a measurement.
{"formula": "Si3N4", "space_group": "Fd-3m", "property": "relaxed structure and ground state", "method": {"name": "rVV10", "program": "VASP 6.6.1", "in_general": "The crystal is relaxed with density functional theory in VASP, a plane-wave PAW code, using rVV10, a nonlocal van der Waals functional, with spin. DFT starts from a learned potential's guess (PET-MAD or PET-OMat) where that lies near the starting structure, and from the starting structure too where the guess goes far. A few collinear magnetic orders are tried wherever a moment survives, and the relaxation keeps the starting symmetry unless such an order lowers it. All this is at 0 K, for perfectly ordered crystals, without zero-point energy, spin–orbit coupling or a Hubbard U. VASP gives the energies, forces and stresses, and our own optimiser moves the atoms and the cell, with the stress corrected for the finite cutoff."}, "values": {"volume_Å3_per_atom": 8.56, "density_g_per_cm3": 3.89, "formation_energy_eV_per_atom": -0.914, "band_gap_eV": 3.3, "least_direct_gap_eV": 3.36, "magnetic_order": "none"}, "structure": {"origin_choice": 2, "cell": {"a": 7.828}, "sites": [["Si", "8a", 0.125, 0.125, 0.125], ["Si", "16d", 0.5, 0.5, 0.5], ["N", "32e", 0.2574, 0.2574, 0.2574]], "relaxed_in": "rVV10", "starting_structure": "a calculated one from the Open Quantum Materials Database", "before_relaxation": {"space_group": "Fd-3m", "origin_choice": 2, "cell": {"a": 7.747}, "sites": [["Si", "8a", 0.125, 0.125, 0.125], ["Si", "16d", 0.5, 0.5, 0.5], ["N", "32e", 0.2574, 0.2574, 0.2574]]}}, "notes_on_the_results": {"notes": ["Relaxed Si₃N₄: space group Fd-3m, 14 atoms in the primitive cell, 8.56 Å³ per atom, 3.89 g/cm³", "Neighbours: Si1 has 4 N at 1.80 Å [SiN₄ tetrahedron]. Si2 has 6 N at 1.90 Å [SiN₆ octahedron, angles 86 to 94°]. N has 4 Si (1 at 1.80 and 3 at 1.90 Å). The shortest Si–Si distance is 2.77 Å.", "Formation energy: −0.914 eV per atom, from Si (space group Fd-3m) and N₂ molecules.", "Magnetism: no moments survive from a start with parallel spins.", "Band gap (rVV10): 3.30 eV, indirect, from a point near k = (0.39, 0.39, 0) to Γ. The least direct gap is 3.36 eV, at Γ. Here k is in the reciprocal axes of the conventional cell."]}, "run_times": {"this_calculation": ["VASP, rVV10 single point, 2 runs (14 atoms): 28 s (4×4×4 k-mesh, spin-polarised, light settings) and 32 s (6×6×6 k-mesh) on 16 vCPUs.", "The learned potential PET-OMat, finite-difference Hessian to precondition DFT's relaxation (14 atoms): 9 s on 4 vCPUs (AMD EPYC).", "VASP, rVV10 relaxation (14 atoms, 4×4×4 k-mesh, 3 steps): 44 s on 16 vCPUs (Intel Xeon).", "VASP, rVV10 single point with band energies (14 atoms, 4×4×4 k-mesh, bands at 44 k-points): 42 s on 16 vCPUs (AMD EPYC).", "Together these used 40 vCPU-minutes."]}}